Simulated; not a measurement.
{"formula": "YCu2", "space_group": "Imma", "property": "formation and cohesive energy", "units": {"formation energy": "eV per atom", "cohesive energy": "eV per atom"}, "notes": ["The measured volume is a single paper's, mostly at room temperature, and other papers' can differ from it by 1 or 2%.", "These energies are for 0 K, without zero-point motion, and without spin–orbit coupling unless their method names it.", "The starting structure is a measured one from the Crystallography Open Database, with 6 atoms in the primitive cell.", "A method without structure_from relaxed the crystal itself. Its time sums all of its runs on this crystal, with any search of magnetic orders. A method with structure_from starts from that ground state, whose runs its time leaves out, and so does one with relaxed_again_from, which then relaxes the crystal by its own method. Runs on elements and free atoms, which many crystals share, are mostly left out too. Machines differ, so like runs' times can differ severalfold. K-points are counted before symmetry."], "calculated": {"learned potentials": [{"method": "MACE-MPA-0 (a learned potential that was trained on PBE), at its own relaxed structure and not DFT's", "program": "UPET 0.3.1; MACE 0.3.16; ASE 3.30", "values": {"formation energy": -0.271}, "vCPU_hours": 0.72, "longest_run": "The learned potentials MACE-MPA-0, PET-MAD, PET-OMat and PET-OMATPES, relaxation in each (28 atoms): 68 s on 4 vCPUs (AMD EPYC)", "time_is_shared_with": ["PET-MAD", "PET-OMATPES", "PET-OMat"]}, {"method": "PET-MAD (a learned potential that was trained on r²SCAN), at its own relaxed structure and not DFT's", "program": "UPET 0.3.1; MACE 0.3.16; ASE 3.30", "values": {"formation energy": -0.254}, "vCPU_hours": 0.72, "longest_run": "The learned potentials MACE-MPA-0, PET-MAD, PET-OMat and PET-OMATPES, relaxation in each (28 atoms): 68 s on 4 vCPUs (AMD EPYC)", "time_is_shared_with": ["PET-OMATPES", "PET-OMat", "MACE-MPA-0"]}, {"method": "PET-OMat (a learned potential that was trained on PBE), at its own relaxed structure and not DFT's", "program": "UPET 0.3.1; MACE 0.3.16; ASE 3.30", "values": {"formation energy": -0.277}, "vCPU_hours": 0.72, "longest_run": "The learned potentials MACE-MPA-0, PET-MAD, PET-OMat and PET-OMATPES, relaxation in each (28 atoms): 68 s on 4 vCPUs (AMD EPYC)", "time_is_shared_with": ["PET-MAD", "PET-OMATPES", "MACE-MPA-0"]}, {"method": "PET-OMATPES (a learned potential that was trained on r²SCAN), at its own relaxed structure and not DFT's", "program": "UPET 0.3.1; MACE 0.3.16; ASE 3.30", "values": {"formation energy": -0.258}, "vCPU_hours": 0.72, "longest_run": "The learned potentials MACE-MPA-0, PET-MAD, PET-OMat and PET-OMATPES, relaxation in each (28 atoms): 68 s on 4 vCPUs (AMD EPYC)", "time_is_shared_with": ["PET-MAD", "PET-OMat", "MACE-MPA-0"]}], "the local density approximation": [{"method": "LDA", "program": "our DFT code", "notes": ["Its PAW files were made for PBE, and in tests two programs' LDA formation energies typically differed by 0.01 eV per atom, and by 0.02 in oxides."], "values": {"formation energy": -0.26}, "volume_above_measured_percent": -8.7, "vCPU_hours": 0.64, "longest_run": "Our DFT code, LDA single point (12 atoms, 180 k-points, spin-polarised, light settings): 77 s on 4 vCPUs (Intel Xeon)"}], "GGAs": [{"method": "BLYP", "program": "our DFT code", "values": {"formation energy": -0.384}, "volume_above_measured_percent": 7.4, "vCPU_hours": 0.7, "longest_run": "Our DFT code, BLYP relaxation (6 atoms, 360 k-points, 9 steps): 79 s on 4 vCPUs (Intel Xeon)", "notes_on_the_results": {"notes": ["Its relaxed structure has space group P6/mmm."]}}, {"method": "PBE", "program": "VASP 6.6.1", "values": {"formation energy": -0.276}, "volume_above_measured_percent": -0.1}, {"method": "PBE", "program": "our DFT code", "values": {"formation energy": -0.275}, "volume_above_measured_percent": 0.1, "vCPU_hours": 0.51, "longest_run": "Our DFT code, PBE relaxation (6 atoms, 360 k-points, 7 steps): 49 s on 4 vCPUs (Intel Xeon)"}, {"method": "PBEsol", "program": "our DFT code", "values": {"formation energy": -0.252}, "volume_above_measured_percent": -5.2, "vCPU_hours": 0.42, "longest_run": "Our DFT code, PBEsol relaxation (6 atoms, 360 k-points, 6 steps): 43 s on 4 vCPUs (Intel Xeon)"}, {"method": "PBEsol", "program": "VASP 6.6.1", "values": {"formation energy": -0.254}, "volume_above_measured_percent": -5.1}, {"method": "revPBE", "program": "our DFT code", "values": {"formation energy": -0.274}, "volume_above_measured_percent": 2.7, "vCPU_hours": 0.45, "longest_run": "Our DFT code, revPBE relaxation (6 atoms, 360 k-points, 8 steps): 60 s on 4 vCPUs (Intel Xeon)"}, {"method": "RPBE", "program": "our DFT code", "values": {"formation energy": -0.276}, "volume_above_measured_percent": 3.7, "vCPU_hours": 0.55, "longest_run": "Our DFT code, RPBE relaxation (6 atoms, 360 k-points, 8 steps): 53 s on 4 vCPUs (Intel Xeon)"}], "GGAs with dispersion forces": [{"method": "BEEF-vdW", "program": "VASP 6.6.1", "values": {"formation energy": -0.288}, "volume_above_measured_percent": 2.2}, {"method": "optB86b-vdW", "program": "VASP 6.6.1", "values": {"formation energy": -0.292}, "volume_above_measured_percent": -2.9}, {"method": "PBE+D3", "program": "our DFT code", "values": {"formation energy": -0.229}, "volume_above_measured_percent": -5.1, "vCPU_hours": 0.43, "longest_run": "Our DFT code, PBE+D3 single point (12 atoms, 160 k-points, spin-polarised, light settings): 67 s on 4 vCPUs (Intel Xeon)"}, {"method": "rev-vdW-DF2", "program": "VASP 6.6.1", "values": {"formation energy": -0.301}, "volume_above_measured_percent": -2.3}, {"method": "revPBE+D3", "program": "our DFT code", "values": {"formation energy": -0.172}, "volume_above_measured_percent": -6.9, "vCPU_hours": 0.43, "longest_run": "Our DFT code, revPBE+D3 relaxation (6 atoms, 360 k-points, 7 steps): 52 s on 4 vCPUs (Intel Xeon)"}, {"method": "rVV10", "program": "VASP 6.6.1", "values": {"formation energy": -0.291}, "volume_above_measured_percent": 1.2}, {"method": "vdW-DF-cx", "program": "VASP 6.6.1", "values": {"formation energy": -0.276}, "volume_above_measured_percent": -4.1}, {"method": "vdW-DF2", "program": "VASP 6.6.1", "values": {"formation energy": -0.391}, "volume_above_measured_percent": 9.8}, {"method": "vdW-DF3-opt2", "program": "VASP 6.6.1", "values": {"formation energy": -0.302}, "volume_above_measured_percent": -2.8}, {"method": "BEEF-vdW, with its ensemble's spread", "program": "VASP 6.6.1", "relaxed_again_from": "r²SCAN", "uncertainty_of_the_calculation": {"formation energy": 0.08}, "values": {"formation energy": -0.288}}], "meta-GGAs": [{"method": "LAK", "program": "VASP 6.6.1", "notes": ["Its formation energy is from hcp Y (space group P6_3/mmc, ferromagnetic in LAK, unlike the real metal) and fcc Cu (space group Fm-3m)."], "values": {"formation energy": -0.206}, "volume_above_measured_percent": 3.4}, {"method": "MS2", "program": "VASP 6.6.1", "notes": ["Its formation energy is from hcp Y (space group P6_3/mmc, ferromagnetic in MS2, unlike the real metal) and fcc Cu (space group Fm-3m)."], "values": {"formation energy": -0.237}, "volume_above_measured_percent": -3.5}, {"method": "revTPSS", "program": "VASP 6.6.1", "notes": ["In our tests this functional took one or more elements, which it isn't run on, to energies that seem too low by over 0.1 eV per atom. A compound could do the same."], "values": {"formation energy": -0.208}, "volume_above_measured_percent": -4.6}, {"method": "r²SCAN", "program": "our DFT code", "notes": ["Its formation energy is from hcp Y (space group P6_3/mmc, ferromagnetic in r²SCAN, unlike the real metal; the moments lower it by about 40 meV per atom) and fcc Cu (space group Fm-3m)."], "values": {"formation energy": -0.246, "cohesive energy": 4.22}, "volume_above_measured_percent": -2.3, "vCPU_hours": 1.0, "longest_run": "Our DFT code, r²SCAN relaxation (6 atoms, 360 k-points, 7 steps): 85 s on 4 vCPUs (Intel Xeon)"}, {"method": "r²SCAN", "program": "VASP 6.6.1", "notes": ["Its formation energy is from hcp Y (space group P6_3/mmc, ferromagnetic in r²SCAN, unlike the real metal; the moments lower it by about 40 meV per atom) and fcc Cu (space group Fm-3m)."], "values": {"formation energy": -0.246, "cohesive energy": 4.22}, "volume_above_measured_percent": -2.2}, {"method": "r²SCAN", "program": "ABINIT 10.8.3", "notes": ["Its formation energy is from hcp Y (space group P6_3/mmc, ferromagnetic in r²SCAN, unlike the real metal; the moments lower it by about 40 meV per atom) and fcc Cu (space group Fm-3m)."], "values": {"formation energy": -0.251}, "volume_above_measured_percent": -2.2}, {"method": "r²SCAN+D3", "program": "our DFT code", "notes": ["Its formation energy is from hcp Y (space group P6_3/mmc, ferromagnetic in r²SCAN+D3, unlike the real metal; the moments lower it by about 40 meV per atom) and fcc Cu (space group Fm-3m)."], "values": {"formation energy": -0.224}, "volume_above_measured_percent": -4.6, "vCPU_hours": 1.0, "longest_run": "Our DFT code, r²SCAN+D3 relaxation (6 atoms, 360 k-points, 7 steps): 79 s on 4 vCPUs (Intel Xeon)"}, {"method": "r²SCAN+D4", "program": "our DFT code", "notes": ["Its formation energy is from hcp Y (space group P6_3/mmc, ferromagnetic in r²SCAN+D4, unlike the real metal; the moments lower it by about 40 meV per atom) and fcc Cu (space group Fm-3m)."], "values": {"formation energy": -0.221}, "volume_above_measured_percent": -3.5, "vCPU_hours": 0.98, "longest_run": "Our DFT code, r²SCAN+D4 relaxation (6 atoms, 360 k-points, 8 steps): 90 s on 4 vCPUs (Intel Xeon)"}, {"method": "r²SCAN+rVV10", "program": "our DFT code", "notes": ["Its formation energy is from hcp Y (space group P6_3/mmc, ferromagnetic in r²SCAN+rVV10, unlike the real metal; the moments lower it by about 40 meV per atom) and fcc Cu (space group Fm-3m)."], "values": {"formation energy": -0.237, "cohesive energy": 4.44}, "volume_above_measured_percent": -3.7, "vCPU_hours": 1.5, "longest_run": "Our DFT code, r²SCAN+rVV10 relaxation (6 atoms, 864 k-points, 8 steps): 62 s on 16 vCPUs (Intel Xeon)"}, {"method": "SCAN", "program": "VASP 6.6.1", "notes": ["Its formation energy is from hcp Y (space group P6_3/mmc, ferromagnetic in SCAN, unlike the real metal) and fcc Cu (space group Fm-3m)."], "values": {"formation energy": -0.298}, "volume_above_measured_percent": -3.5}], "hybrid functionals": [{"method": "B3LYP", "program": "our DFT code", "notes": ["Its formation energy is from hcp Y (space group P6_3/mmc, antiferromagnetic in the lowest state that our search found in B3LYP, unlike the real metal) and fcc Cu (space group Fm-3m)."], "values": {"formation energy": -0.339}, "volume_above_measured_percent": 6.4, "vCPU_hours": 3.6, "longest_run": "Our DFT code, B3LYP relaxation (6 atoms, 144 k-points, 10 steps): 9.7 min on 16 vCPUs (AMD EPYC)", "notes_on_the_results": {"notes": ["Its relaxed structure has space group P6/mmm, to within 0.1 Å."]}}, {"method": "HSE06", "program": "our DFT code", "notes": ["Its formation energy is from hcp Y (space group P6_3/mmc, ferromagnetic in the lowest state that our search found in HSE06, unlike the real metal; the moments lower it by about 50 meV per atom) and fcc Cu (space group Fm-3m)."], "values": {"formation energy": -0.23}, "volume_above_measured_percent": 0.7, "vCPU_hours": 8.9, "longest_run": "Our DFT code, HSE06 relaxation (6 atoms, 144 k-points, 11 steps): 30 min on 16 vCPUs (AMD EPYC)"}, {"method": "HSE06+D3", "program": "our DFT code", "notes": ["Its formation energy is from hcp Y (space group P6_3/mmc, antiferromagnetic in the lowest state that our search found in HSE06+D3, unlike the real metal) and fcc Cu (space group Fm-3m)."], "values": {"formation energy": -0.205}, "volume_above_measured_percent": -6.3, "vCPU_hours": 9.8, "longest_run": "Our DFT code, HSE06+D3 relaxation (6 atoms, 144 k-points, 11 steps): 31 min on 16 vCPUs (Intel Xeon)"}, {"method": "HSEsol", "program": "our DFT code", "notes": ["Its formation energy is from hcp Y (space group P6_3/mmc, ferromagnetic in the lowest state that our search found in HSEsol, unlike the real metal) and fcc Cu (space group Fm-3m)."], "values": {"formation energy": -0.228}, "volume_above_measured_percent": -3.3, "vCPU_hours": 4.4, "longest_run": "Our DFT code, HSEsol relaxation (6 atoms, 144 k-points, 11 steps): 13 min on 16 vCPUs (Intel Xeon)"}, {"method": "PBE0", "program": "our DFT code", "notes": ["Its formation energy is from hcp Y (space group P6_3/mmc, ferromagnetic in the lowest state that our search found in PBE0, unlike the real metal) and fcc Cu (space group Fm-3m)."], "values": {"formation energy": -0.219}, "volume_above_measured_percent": 0.8, "vCPU_hours": 9.1, "longest_run": "Our DFT code, PBE0 relaxation (6 atoms, 144 k-points, 5 steps): 30 min on 16 vCPUs (Intel Xeon)"}, {"method": "r²SCAN0", "program": "our DFT code", "notes": ["Its formation energy is from hcp Y (space group P6_3/mmc, antiferromagnetic in the lowest state that our search found in r²SCAN0, unlike the real metal) and fcc Cu (space group Fm-3m)."], "values": {"formation energy": -0.198}, "volume_above_measured_percent": -0.6, "vCPU_hours": 2.2, "longest_run": "Our DFT code, r²SCAN0 relaxation (6 atoms, 144 k-points, 5 steps): 4.8 min on 16 vCPUs (Intel Xeon)"}, {"method": "r²SCANh", "program": "our DFT code", "notes": ["Its formation energy is from hcp Y (space group P6_3/mmc, ferromagnetic in the lowest state that our search found in r²SCANh, unlike the real metal; the moments lower it by about 75 meV per atom) and fcc Cu (space group Fm-3m)."], "values": {"formation energy": -0.228}, "volume_above_measured_percent": -1.8, "vCPU_hours": 25, "longest_run": "Our DFT code, r²SCANh relaxation (6 atoms, 144 k-points, 8 steps): 90 min on 16 vCPUs (AMD EPYC)"}], "the RPA": [{"method": "RPA", "program": "VASP 6.6.1", "structure_from": "r²SCAN", "uncertainty_of_the_calculation": {"formation energy": 0.03, "cohesive energy": 0.12}, "notes": ["The RPA's orbitals, r²SCAN's and not PBEsol's, were chosen here partly because they matched measured energies and volumes slightly better, in tests that may have included this crystal."], "values": {"formation energy": -0.23, "cohesive energy": 3.82}}]}, "without_a_value": [{"methods": ["AM05 in VASP"], "why": "Our set-up doesn't run it."}, {"methods": ["optB88-vdW in VASP"], "why": "Our set-up doesn't run it."}, {"methods": ["r²SCAN-L in VASP"], "why": "Our set-up doesn't run it."}, {"methods": ["OFR2 in VASP"], "why": "Our set-up doesn't run it."}, {"methods": ["AFQMC on cohesion, on r²SCAN in our DFT code"], "why": "Our set-up doesn't run it: As it's set up here, AFQMC walks closed shells at one k-point, so it takes only an insulator without moments, and this crystal isn't one."}, {"methods": ["diffusion Monte Carlo on cohesion, on r²SCAN in our DFT code"], "why": "Our set-up doesn't run it: As it's set up here, diffusion Monte Carlo takes only an insulator without moments, and this crystal isn't one."}]}